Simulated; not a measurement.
{"formula": "KBiCl4", "space_group": "C2/c", "property": "spin–orbit splittings at the band edges", "method": {"name": "r²SCAN with spin–orbit coupling", "program": "dft", "known_error": "In our tests on 11 semiconductors with no atom heavier than tellurium, r²SCAN's split-off energies were typically 5% under the measured ones (in Carrier and Wei, arXiv:cond-mat/0403409), while its gaps are usually too narrow, and its spin splittings have had only one test against measurement (Sakano et al., arXiv:1205.3005)."}, "notes": ["The bands, and so the gap, were made self-consistent with spin–orbit coupling, with no atom moved.", "The crystal has an inversion, which with time reversal keeps every level twofold, so no band's spins are split.", "Coordinates of k are in the reciprocal axes of the conventional cell.", "The remaining notes are on the crystal's structure and ground state.", "Without spin–orbit coupling, the gap in r²SCAN+rVV10 of a compound of Pb, Bi or Po can be far wider than the real one, as it is in PbTe and Bi₂Te₃.", "With spin–orbit coupling a gap in r²SCAN+rVV10 is usually too narrow, so it needn't be nearer the real one than the gap without."], "structure": {"cell": {"a": 7.554, "b": 17.817, "c": 6.363, "beta": 111.25}, "sites": [["K", "4e", 0, 0.1829, 0.25], ["Bi", "4e", 0, 0.4266, 0.25], ["Cl", "8f", 0.2178, 0.4479, 0.6925], ["Cl", "8f", 0.2375, 0.3243, 0.2229]], "relaxed_in": "r²SCAN+rVV10", "starting_structure": "a calculated one from the Alexandria database"}, "values": {"r²SCAN_gap_without_the_coupling_eV": 4.29, "r²SCAN_gap_with_the_coupling_eV": 3.14, "valence_top_at": "near k = (0.58, 0, −0.04)", "conduction_bottom_at": "near k = (0.09, 0.99, 0.08)", "valence_spin_splitting_meV": 0, "valence_spin_splitting_coefficient_α_eV_Å": 0, "conduction_spin_splitting_meV": 0, "conduction_spin_splitting_coefficient_α_eV_Å": 0}, "ground_state": {"method": "r²SCAN+rVV10", "program": "dft", "energy_above_hull_meV_per_atom": 54, "magnetic_order": "none"}, "notes_on_the_results": {"notes": ["Without the coupling, neither edge is a threefold level that lies clear of the other bands, so no split-off energy is given."]}, "run_times": {"this_property": ["r²SCAN single point, 2 runs (12 atoms): 14 s (24 k-points) and 18 s (108 k-points) on 4 vCPUs (AMD EPYC).", "r²SCAN single point with band energies (12 atoms, 24 k-points, bands at 84 k-points): 10 s on 16 vCPUs (AMD EPYC).", "r²SCAN single point with band energies, 2 runs (12 atoms, 24 k-points): 20 s (bands at 22 k-points) and 22 s (bands at 34 k-points) on 4 vCPUs.", "r²SCAN+SOC single point with band energies (12 atoms, 24 k-points, with a search for the band edges over many further k-points): 11 s on 16 vCPUs (AMD EPYC).", "Together these used 11 vCPU-minutes."]}}